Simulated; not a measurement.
{"film": "amorphous In–Ga–Zn oxide (In:Ga:Zn = 1:3:2)", "defect": "one F in place of an O", "series": "F atoms in place of O in amorphous In–Ga–Zn oxide (In:Ga:Zn = 1:3:2), from site to site", "method": "Plane-wave PAW DFT in our DFT code, at the one k-point (¼, ¼, ¼) and at the film's own fixed lattice. r²SCAN found the structures, with the middle of a smooth cutoff at 330 eV in the searches and then at 540 eV. HSE06, DD-PBE0 and HISS are single points at those structures, at 510 eV. DD-PBE0 has 1/ε∞ = 0.294 of exact exchange, by the film's calculated ε∞, and HISS is a double range-separated hybrid. An even number of electrons was relaxed without spin, and then tested for a lower magnetic state in r²SCAN, but not in the hybrids. \"HSE06, relaxed\" is no single point, but has each structure converged again in HSE06. At each charge DFT relaxed starting structures about the site. Where a first round of those gave a form of the wanted sort, with an even number of electrons, a learned potential proposed more. The lowest form of that sort was taken, which needn't be the lowest in the cell. Where hops were searched, it then settled, step by step, into any lower minimum that it reaches with its charge kept, either over less than 0.2 eV or, if that minimum is no hop away, by a way no higher than its lowest hop. The film wasn't annealed about it. At +1 it's the ion F⁻ at the chosen O's site, or within 2.5 Å of it. At −1, r²SCAN searched for a form that traps two further electrons on metals, of which one lies within 4.2 Å of that site or of the ion. Where there is none, or the level (+1/−1) lies over the conduction edge, it's a shallow donor as far as this search shows, and any such trap is at most metastable. Its starts had the ion at or beside its site, so that form and level are for an ion that has had no time to diffuse away. Parting into a neutral vacancy and a distant ion is often lower, and is estimated apart, where both were calculated. That adds the vacancy's formation energy to that of the added ion that is its cell's lowest in r²SCAN, with no interaction or barrier. Charge 0 wasn't searched, since all three traps of one electron that we tested gave it to the band in a larger cell. A formation energy has the Fermi level at the same method's conduction edge, counts F from ½F₂ and O from ½O₂ at rest, and has Kumagai and Oba's correction for a charge's images. A level (q/q′) is the Fermi level at which those charges' lowest forms tie. Unless they say otherwise, levels are counted from the same method's conduction edge in the perfect cell, with its atoms at rest, so a positive one is in the band. The valence edge is that cell's highest filled level, and a level under it means that the holes would rather be in the band. Two charges' forms may lie at different places, and what is calculated from both then includes the energy of that move. The edges are from a 2×2×2 mesh through Γ. Electrons that spread over more than a quarter of the atoms are the band's, and give no value. Atoms' charges and spins, lengths and harmonic wavenumbers are r²SCAN's, the last with all but the defect's own atoms held. A free energy adds the ideal gases, those atoms' modes and an O₂'s spin states, less the chosen O's three modes for each O of the film that those atoms include or replace, and no other change in the film's vibrations or edges. To see whether the glass itself had relaxed, each of r²SCAN's forms was undone and relaxed, which can miss a gain. A form one hop away wasn't, and may include one. It's the end of a hop that was recorded, and others may end lower. In, Ga and Zn count as bonded to O, F or N within 2.65, 2.35 and 2.5 Å, and to Cl within 0.35 more. Two anions are bonded within 2.1 Å, or 2.3 with Cl. A metal's count of O leaves out an added O₂. Its bond to O is broken or made if it passes that length by 0.15 Å on both sides. Coordinates are in Å from the middle of the defect's anions, or from the O that has most of a lone hole, as are a form's distances to the chosen site and to other forms. The film's change leaves out any atom that is added or taken out, with its bonds.", "film's_making": "The film is modelled by 8 cubic, periodic and stoichiometric cells of 168 atoms, with no surface and no hydrogen of their own. A learned potential cooled each from a melt, at 10 K/ps from 1,900 to 700 K, at no pressure. r²SCAN relaxed the cells to zero pressure, though a cube keeps a shear stress of about 1 GPa, and aged them: it put a vacancy (neutral, and +2) or a proton at each O, or a hydride beside each metal atom, relaxed, undid that and relaxed again, and kept any form that was over 0.04 eV lower with no O–O or metal–metal bond. A wider search can still find lower ones. A sputtered or ALD film isn't made so, and its structure may differ.", "known_errors": "At 30 sites of ten such defects in three compositions, r²SCAN's search was repeated with up to twice the starts and other random shakes. Of their 55 forms, 51 kept their energy within 0.05 eV. The other four differed by 0.3 to 0.5 eV (20 to 35% of r²SCAN's mean gap), two each way, so a search can miss a lower form. The two that fell were among the five traps beside F or Cl, so the level (+1/−1) may well be too high, there by 0.15 eV. In cells four times as large, relaxed again in r²SCAN at the lower cutoff and with no new search, 55 formation energies moved by 0.13 eV, and 39 levels by 0.12 (root mean squares; both about 9% of that gap). Those of charged added O, of two holes and of two trapped electrons moved by up to 0.5. At the same structures, 16 r²SCAN levels differed in VASP by 0.04 eV, and 47 formation energies by 0.08 (root mean squares; 3 and 6% of that gap). From each method's conduction edge, 27 two-electron levels of added O, and of N, F or Cl in an O's place, lay on average 0.60 eV higher in r²SCAN than in the RPA with G₀W₀'s edge, and 0.42 higher in HSE06 (20 and 14% of G₀W₀'s gap). DD-PBE0's and HISS's differed from the RPA's by 2 and 4% of it (root mean squares).", "lab_check": "No energy or level of this defect in an amorphous film was compared with a measurement, so those and their trends with composition are unchecked. In crystals, the enthalpies of making ZnF₂ and GaF₃ from their metals' oxides and F₂, with O₂ given off, were compared with measured ones, at 298 K and with r²SCAN's harmonic modes. HSE06's were 2.5% off (0.05 eV for each F; a root mean square), within our bar of 0.2 eV, r²SCAN's and DD-PBE0's 3%, and HISS's 6%. In crystalline In₂O₃ and ZnO, r²SCAN's search found no form that traps further electrons. That agrees with measured films of In₂O₃ and (Mg,Zn)O, in which F is a shallow donor, though most of their F gives no carrier. HSE06's gap of amorphous InGaZnO₄ is 21% under measured ones, and DD-PBE0's and HISS's are 8 to 9% over.", "cell": {"atoms": "In12 Ga36 Zn24 O96", "side_Å": 12.78, "film's_density_g/cm³": 5.48}, "site": "cell 3, site 119 (InGaZn), an O that was chosen at random, apart from its cell's others", "that_O_in_the_perfect_film": {"its_metals_(and_how_many_O_each_has)": "Ga at 1.84 Å (4 O), Zn at 1.88 Å (3 O), In at 2.22 Å (6 O)", "Bader_charge_e": -1.3, "electron's_potential_energy_over_the_mean_at_O_eV": -0.0, "atoms_within_3.5_Å_of_it_xyz": "O 0.00 0.00 0.00; Ga 1.32 -1.06 0.74; Zn -0.36 -0.28 -1.82; In -1.60 1.39 0.68; O -2.72 -0.21 -0.21; O 2.69 -1.06 -0.64; O 1.28 -0.87 2.62; O 1.05 -2.86 0.54; Ga -2.43 -1.95 0.31; O -0.87 1.35 2.69; O -0.35 3.08 0.58; O 1.93 1.68 -1.91; Ga 3.03 0.81 -0.74; Zn -0.66 -0.73 3.07; O 2.88 1.01 1.08; O -1.74 -1.93 1.98; O -1.78 0.49 -2.79; O 0.89 -1.01 -3.07; Zn 0.76 3.11 -1.04"}, "cell's_gap_eV": {"r²SCAN": 1.78, "HSE06": 2.94, "DD-PBE0": 4.08, "HISS": 3.87, "HSE06, relaxed": 3.0}, "calculated_static_permittivity_in_the_correction": 11.3, "charges": [{"charge": "+1", "starting_structures": "23", "it_is": "a fluoride ion", "its_anions": [{"atom": "F", "its_metals_(and_how_many_O_each_has)": "Ga at 1.91 Å (4 O), Zn at 2.15 Å (4 O), In at 2.63 Å (5 O)", "Bader_charge_e": -0.8}], "from_the_chosen_site_Å": 0.26, "film's_change": {"furthest_move": "Zn by 0.49 Å", "bonds_made": "1 Ga–O and 2 Zn–O"}, "atoms_within_3.5_Å_xyz": "F 0.00 0.00 0.00; Ga 1.40 -0.96 0.88; Zn -0.99 -0.56 -1.82; O -2.59 -0.23 -0.33; In -1.97 1.55 0.78; O 2.57 -1.08 -0.70; O 2.59 0.76 1.07; O 0.91 -2.73 0.61; O 1.03 -0.83 2.73; Ga 2.87 0.80 -0.79; O 1.77 1.76 -1.86; O 0.55 -0.98 -2.91; O -0.54 3.05 0.65; O -1.16 1.31 2.71; Zn -0.90 -0.69 3.13; Zn 0.53 3.14 -0.99; Ga -2.70 -1.93 0.42; O -2.02 -1.89 2.08", "its_own_atoms'_wavenumbers_cm⁻¹": [406, 216, 196], "formation_energy_eV": {"r²SCAN": -0.72, "HSE06": -0.46, "DD-PBE0": 0.01, "HISS": 0.01, "HSE06, relaxed": -0.43}, "of_which_the_images'_correction_in_r²SCAN_eV": 0.13, "to_add_for_a_free_energy_eV": {"against": "1 bar of F₂ and 0.2 bar of O₂", "100 °C": -0.07, "250 °C": -0.1}}, {"charge": "−1", "starting_structures": "43, of which 21 shared their charge with a band, or had no bond to hold it", "it_is": "a fluoride ion, with two electrons trapped near it", "its_anions": [{"atom": "F", "its_metals_(and_how_many_O_each_has)": "Zn at 2.00 Å (3 O), Zn at 2.07 Å (2 O), In at 2.23 Å (5 O)", "Bader_charge_e": -0.8}], "trapped_electrons": {"of_the_highest_filled_level": "Ga with 3 O has 25% (and gains 0.81 e), Zn with 2 O has 17% (and gains 0.27 e)", "closest_of_those_metals": "Ga–Zn at 2.56 Å, against 3.16 in the perfect film"}, "from_the_chosen_site_Å": 1.64, "film's_change": {"furthest_move": "O by 0.63 Å", "move_over_0.5_Å": "2 O and 1 Zn", "bonds_broken": "1 Zn–O", "bonds_made": "1 Ga–O and 1 Zn–O"}, "atoms_within_3.5_Å_xyz": "F 0.00 0.00 0.00; Zn 0.52 1.93 -0.15; Zn -0.40 -1.87 -0.79; In -1.72 0.20 1.40; O -0.65 2.04 1.47; O -1.75 -1.03 -1.97; O 2.48 0.37 -1.32; O -2.75 0.94 -0.52; O -2.53 -1.63 0.56; Ga 0.94 -2.66 1.24; O -0.30 2.55 -1.84; Ga 3.10 -0.67 0.04; Zn 1.60 -0.63 -2.77; O 0.87 -2.39 -2.26; O 2.21 2.63 0.29; O -0.94 -0.03 3.36; O 2.99 -0.22 1.79", "its_own_atoms'_wavenumbers_cm⁻¹": [402, 282, 158], "trapped_electrons'_Kohn–Sham_level_from_the_conduction_edge_eV": {"r²SCAN": -0.63, "HSE06": -1.28, "DD-PBE0": -2.27, "HISS": -1.82}, "formation_energy_eV": {"r²SCAN": 0.55, "HSE06": 0.45, "DD-PBE0": 0.04, "HISS": 0.39}, "of_which_the_images'_correction_in_r²SCAN_eV": 0.08, "to_add_for_a_free_energy_eV": {"against": "1 bar of F₂ and 0.2 bar of O₂", "100 °C": -0.07}}], "between_the_charges'_forms_in_r²SCAN_Å": {"+1 and −1": 1.6}, "levels_from_the_conduction_edge_eV": {"(+1/−1)": {"r²SCAN": 0.63, "HSE06": 0.46, "DD-PBE0": 0.01, "HISS": 0.19}}, "stablest_of_these_charges_at_the_conduction_edge,_before_any_hop": {"r²SCAN": "+1", "HSE06": "+1", "DD-PBE0": "+1", "HISS": "+1"}, "those_methods_agree_on_it": true, "formation_energy_of_this_site's_bare_vacancy,_before_any_settling_elsewhere,_by_charge_eV": {"+2": {"r²SCAN": 4.24, "HSE06": 4.5, "DD-PBE0": 5.49, "HISS": 5.56, "HSE06, relaxed": 4.58}, "0": {"r²SCAN": 3.83, "HSE06": 3.66, "DD-PBE0": 3.75, "HISS": 4.11, "HSE06, relaxed": 3.65}}, "energy_of_filling_it_from_½F₂,_with_electrons_at_the_conduction_edge_eV": {"from charge 0 to +1": {"r²SCAN": -4.55, "HSE06": -4.12, "DD-PBE0": -3.74, "HISS": -4.1, "HSE06, relaxed": -4.08}, "from charge +2 to +1": {"r²SCAN": -4.96, "HSE06": -4.96, "DD-PBE0": -5.48, "HISS": -5.55, "HSE06, relaxed": -5.01}}, "if_it_parts_into_that_vacancy_and_a_distant_ion": {"added_ions_compared_in_this_cell": 2, "formation_energy_of_the_lowest_at_−1_eV": {"r²SCAN": -3.6, "HSE06": -3.6, "DD-PBE0": -4.12, "HISS": -4.18, "HSE06, relaxed": -3.63}, "its_sum_with_the_neutral_vacancy's_eV": {"r²SCAN": 0.24, "HSE06": 0.06, "DD-PBE0": -0.37, "HISS": -0.07, "HSE06, relaxed": 0.02}, "that_sum_over_the_searched_form_at_−1_eV": {"r²SCAN": -0.31, "HSE06": -0.39, "DD-PBE0": -0.4, "HISS": -0.46}, "level_(+1/−1)_with_that_sum,_from_the_conduction_edge_eV": {"r²SCAN": 0.48, "HSE06": 0.26, "DD-PBE0": -0.19, "HISS": -0.04, "HSE06, relaxed": 0.22}}, "notes": ["At charge −1, relaxing in HSE06 led to another structure, with a move of 0.6 Å, so that has no value.", "In r²SCAN, HSE06, DD-PBE0 and HISS it's a shallow donor here, unless the ion can leave its site behind, and this form at −1 is at most metastable."], "note_on_the_runs": "A run of rough relaxations has up to four, with the time of all and the steps of the longest.", "run_times": ["rough r²SCAN relaxations of a search, in our DFT code, 22 runs (168 atoms): 138 to 1,899 s each on 4 vCPUs (AMD EPYC, Intel Xeon).", "relaxations with a learned potential, and not DFT (168 atoms): 7 s on one shared H100.", "r²SCAN relaxation and single point, in our DFT code, 3 runs (168 atoms): 205 to 541 s each on 8 vCPUs (AMD EPYC, Intel Xeon).", "single points in HSE06, DD-PBE0, HISS, with the search for lower states, in our DFT code, 2 runs (168 atoms): 42 to 52 s each on one H100.", "HSE06 relaxation and single point, in our DFT code, 2 runs (168 atoms): 27 to 38 s each on one H100.", "r²SCAN force constants by finite differences, in our DFT code, 3 runs (168 atoms): 156 to 262 s each on 8 vCPUs (AMD EPYC, Intel Xeon).", "the molecule F₂ in each method, with its modes, in our DFT code (2 atoms): 341 s on 8 vCPUs (Intel Xeon).", "the molecule O₂ in each method, in our DFT code (2 atoms): 68 s on one H200.", "rough r²SCAN relaxations of a search, in our DFT code (168 atoms): 55 s on 8 vCPUs (AMD EPYC).", "single points in HSE06, DD-PBE0, HISS, with the search for lower states, in our DFT code (168 atoms): 39 s on one H200.", "HSE06 relaxation and single point, in our DFT code (168 atoms): 19 s on one H200.", "single points in r²SCAN, HSE06, DD-PBE0, HISS, with the search for lower states, in our DFT code (168 atoms): 130 s on one H200.", "single points in HSE06, with the search for lower states, in our DFT code (168 atoms): 36 s on one H200."]}